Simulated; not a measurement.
{"formula": "BaNi3Cu2", "space_group": "P6/mmm", "property": "orbital make-up of the electronic states", "method": {"name": "r²SCAN, with Löwdin's projections of the states", "program": "our DFT code", "known_error": "In our tests on 61 crystals, our DFT code and VASP agreed within 0.05 eV on a centre and 1 point on a share nine times in ten, but another choice of orbitals often changes a share by 10 to 60% of itself, and typically moves a centre by 0.1 eV, or by 0.3 for an early metal's d and 0.7 for a metal's p."}, "notes": ["Our DFT code projects the states on free atoms' orbitals, made orthogonal by Löwdin's method, and our own script averages over energy, so counts and shares are approximate.", "A shell's centre is the mean energy of the middle 80% of its filled states, over all its element's atoms, and its marks are the means around their 10% and 90% points. Its count includes its share of the bonds, so a formally empty shell has one too.", "Energies are from the Fermi level, and states are counted down to −12 eV, or −17 for Ba 5p. A shell may have gaps between its marks, so its centre is a mean and needn't be a level. Weight in a distant band can pull a mark far out, and the centre too.", "Densities of states are of both spins, and are converged to about 5%, except beside narrow peaks and in dips. Those at the Fermi level are averaged over about 0.1 eV, so beside a steep edge they take in its tail.", "The rest of the states lies in shells that aren't named, such as most elements' outer s, or in no orbital, as between the atoms. Most metals' empty p shells aren't projected on, so their neighbours' counts and shares take in part of that weight.", "The empty d shell of Ba is projected on for the shares, and not for the counts.", "The d shell of Ba is wide enough to take in part of the neighbours' states, so its weight at the Fermi level can be too high.", "These states are calculated without spin–orbit coupling, which would split Ba 5p."], "caution": "The crystal's structure or ground state is in some doubt; see the notes after the results.", "structure": {"cell": {"a": 5.213, "c": 3.907}, "sites": [["Ba", "1a", 0, 0, 0], ["Ni", "3g", 0.5, 0, 0.5], ["Cu", "2c", "1/3", "2/3", 0]], "relaxed_in": "r²SCAN", "starting_structure": "a calculated one from the Alexandria database"}, "values": {"filled_shells": {"Ba 5p": {"electrons_per_atom": 6.0, "centre_eV": -12.97, "lower_mark_eV": -13.2, "upper_mark_eV": -11.0}, "Ni 3d": {"electrons_per_atom": 9.0, "centre_eV": -1.35, "lower_mark_eV": -3.0, "upper_mark_eV": -0.5}, "Cu 3d": {"electrons_per_atom": 9.8, "centre_eV": -2.95, "lower_mark_eV": -3.8, "upper_mark_eV": -1.5}}, "states_at_the_fermi_level_per_eV_per_atom": 0.74, "mean_states_per_eV_per_atom_in_ranges_from_the_fermi_level": {"−1.5 to 0 eV": 2.31, "−0.3 to 0 eV": 0.8, "0 to 0.3 eV": 0.47, "0 to 1.5 eV": 0.4}, "shares_at_the_fermi_level_percent": {"Ni 3d": 77, "Cu 3d": 10, "Ba 5d": 3, "the rest": 11}, "states_at_the_fermi_level_per_eV_per_atom_of_its_element": {"Ba 5d": 0.12, "Ni 3d": 1.14, "Cu 3d": 0.22}}, "ground_state": {"method": "r²SCAN", "program": "our DFT code", "energy_above_hull_meV_per_atom": 93, "magnetic_order": "ferromagnetic", "kind_of_order_is_decided_in_this_method": false}, "notes_on_the_results": {"notes": ["Within 1.5 eV of the Fermi level the density of states, per eV and atom and averaged over about 0.1 eV, is highest (3.31) at −1.10 eV. It stays above half of that from −2.18 to −0.48 eV, which reaches beyond those 1.5 eV. Within 1.5 eV of the Fermi level it is lowest (0.30) at +0.95 eV.", "The remaining notes are on the crystal's structure and ground state.", "The magnetic order is undecided, since the lowest states are too close to rank with confidence. DFT often gives a metal weak moments that the real one lacks, so this one's may not be real."]}, "run_times": {"this_property": ["Our DFT code, r²SCAN single point with density of states, 2 runs (6 atoms, 576 k-points, 3,825-point k-mesh for the density of states, spin-polarised): 26 s each on 16 vCPUs (AMD EPYC).", "Of these, the runs added for the analysis of the shells (methods run: r²SCAN) used 6.9 vCPU-minutes.", "Of these, the runs added for the analysis of the Fermi level (methods run: r²SCAN) used 6.9 vCPU-minutes.", "A calculation may also rest on runs that weren't added for it."]}}